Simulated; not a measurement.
{"formula": "FePd3Cu2", "space_group": "P4/mmm", "property": "magnetocrystalline anisotropy and orbital moments", "method": {"name": "r²SCAN with spin–orbit coupling, in the projected form, by second variation, summed by tetrahedra", "program": "dft", "known_error": "On 20 ferromagnetic metals in our tests, given their measured structures and orders, it had the measured easy direction for 16 and the anisotropy constant within a factor of two for 10, but another order can reverse its sign. r²SCAN has no unique form for spins that can tilt. On 60 random magnets with small cells, in the DFT code but with smearing, older PAW data and coarser k-meshes, the spin–orbit part in its multicollinear form, which we trust less, differed from the projected form's by a median of 21%, and had the other sign for 6. In the projected form, second variation came within 10% of self-consistent runs for 56 of the 58 of those that had both."}, "notes": ["The anisotropy field is 2K/M, the magnetic hardness is √(K/μ₀M²), and the bound on the energy product is for a coercivity as large as that field.", "The anisotropy is for 0 K, and includes the dipolar energy. We haven't tested the orbital moments against measurements.", "An element's sites are numbered as they come in the structure.", "The remaining notes are on the crystal's structure and ground state.", "r²SCAN puts the magnetic metals Cr, Fe and Co too low in energy beside many of their compounds, so one that has been made can seem unstable, most of all where that element is among its competing phases.", "r²SCAN can give a metal moments that are too large, or that the real one lacks, and can choose the wrong order."], "caution": "The crystal's structure or ground state is in some doubt; see the notes after the results.", "structure": {"cell": {"a": 3.042, "c": 8.718}, "sites": [["Fe", "1a", 0, 0, 0], ["Pd", "1d", 0.5, 0.5, 0.5], ["Pd", "2h", 0.5, 0.5, 0.1666], ["Cu", "2g", 0, 0, 0.3362]], "relaxed_in": "r²SCAN", "starting_structure": "a calculated one from the Alexandria database"}, "values": {"anisotropy_constant_MJ_per_m3": 0.15, "anisotropy_energy_meV_per_magnetic_atom": 0.073, "easy_axis": "c", "direction_is_clear_of_the_k_point_error": true, "anisotropy_field_T": 0.64, "magnetic_hardness_parameter": 0.75, "bound_on_the_energy_product_kJ_per_m3": 65, "spin_magnetisation_T": 0.57, "orbital_moments_μB": {"spins along c": {"Fe": 0.054, "Pd1": 0.002, "Pd2": 0.03}, "spins along a": {"Fe": 0.042, "Pd1": 0.005, "Pd2": 0.029}}}, "ground_state": {"method": "r²SCAN", "program": "dft", "energy_above_hull_meV_per_atom": 9, "magnetic_order": "ferromagnetic"}, "notes_on_the_results": {"notes": ["Spin–orbit coupling is added to the collinear state by second variation. In r²SCAN the spin moments within atomic spheres are Fe 3.46, Pd2 0.26 μB.", "The easy axis is c. Spins at right angles to it, along a, cost 0.073 meV per magnetic atom more, so K = 0.145 MJ/m³, to within about 0.039 from the k-points and how they are summed.", "In meV per magnetic atom, the energy along a less that along c is made of +0.157 from spin–orbit coupling in second variation with smearing, +0.021 from removing the smearing and −0.104 from the dipolar fields between the atoms (without a sample's shape). Half the change in each element's spin–orbit energy is Fe +0.289, Pd −0.132, Cu −0.004. That splits what two elements cause together equally between them, and would add up to the first part if second order were exact.", "Orbital moments are means over a site's atoms, projected on orthogonalised (Löwdin) atomic orbitals, in second variation, and positive where parallel to the atom's spin.", "The dipolar part is summed over the spin density of the run without spin–orbit coupling. It leaves out each atom's field on itself, taking an atom to be all the points that lie nearest to it. With touching spheres as the atoms, it would be −0.103 meV per magnetic atom, in place of −0.104.", "In its projected form, r²SCAN sees the spin density only along the direction that is being tested, so a tilt of the spins away from that direction has no exchange field.", "The finest k-mesh has 3,456 points. The directions' energies are summed on it by tetrahedra, which have no smearing but converge more slowly with the k-mesh. The density, the spin and orbital moments and the elements' shares have a Gaussian smearing of 0.1 eV. The PAW data and the cutoff, of 561 eV, are the defaults of the DFT code.", "The remaining notes are on the crystal's structure and ground state.", "The crystal's relaxation moved far from the starting structure."]}, "run_times": {"this_property": ["r²SCAN single point (6 atoms, 432 k-points, spin-polarised): 25 s on 4 vCPUs (Intel Xeon).", "NumPy and SciPy, dipolar sum over the spin density: 17 s on 4 vCPUs (Intel Xeon).", "r²SCAN single point with force-theorem magnetic anisotropy, continued from the converged state (6 atoms, 432 k-points, 3,456-point k-mesh for the non-self-consistent bands, spin-polarised): 1.8 min on 4 vCPUs (Intel Xeon).", "Together these used 9.9 vCPU-minutes."]}}